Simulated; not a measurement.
{"formula": "Sr4MnP4", "space_group": "P4_2/nmc", "property": "band gap", "method": {"name": "HSE06, without phonons or spin–orbit coupling", "program": "dft", "known_error": "In our tests HSE06 and r²SCAN disagreed on which magnets are half-metals, as on Co₂MnSi and Co₂FeSi, and we have no test of one spin's gap against measurement."}, "notes": ["The run keeps the crystal's symmetry, so it could miss a gap that needs orbitals or charges to order.", "HSE06 exaggerates a metal's splitting of the spins, and can make a half-metal of one that really has no such gap, or no moments.", "The remaining notes are on the crystal's structure and ground state.", "r²SCAN+rVV10 can give a metal moments that are too large, or that the real one lacks, and can choose the wrong order."], "values": {"band_gap_eV": 0.0, "gap_of_one_spin_eV": 2.07}, "structure": {"origin_choice": 2, "cell": {"a": 8.734, "c": 6.337}, "sites": [["Sr", "8g", 0.25, 0.0215, 0.5704], ["Mn", "2a", 0.75, 0.25, 0.75], ["P", "8g", 0.25, 0.5257, 0.0567]], "relaxed_in": "r²SCAN+rVV10", "starting_structure": "a calculated one from the Alexandria database"}, "ground_state": {"method": "r²SCAN+rVV10", "program": "dft", "energy_above_hull_meV_per_atom": 90, "band_gap_eV": 0.0, "magnetic_order": "ferromagnetic"}, "notes_on_the_results": {"notes": ["The valence and conduction bands overlap, by at least 0.30 eV.", "It is a half-metal in HSE06: the minority spin has a gap of 2.07 eV, with the Fermi level about 0.5 eV above the gap's lower edge.", "In r²SCAN+rVV10 it is a half-metal too."]}, "run_times": {"this_property": ["HSE06 single point with band energies (18 atoms, 45 k-points, bands at 11 k-points, spin-polarised): 85 s on 16 vCPUs (AMD EPYC).", "HSE06 single point (18 atoms, 45 k-points, spin-polarised): 44 s on 16 vCPUs (AMD EPYC).", "Together these used 34 vCPU-minutes."]}}